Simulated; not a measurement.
{"formula": "Pb3Bi(PO4)3", "space_group": "Cc", "property": "relaxed structure and ground state", "method": {"name": "MS2", "program": "VASP 6.6.1", "in_general": "The crystal is relaxed with density functional theory in VASP, a plane-wave PAW code, using MS2, a meta-GGA functional, with spin. DFT starts from a learned potential's guess (PET-MAD or PET-OMat) where that lies near the starting structure, and from the starting structure too where the guess goes far. A few collinear magnetic orders are tried wherever a moment survives, and the relaxation keeps the starting symmetry unless such an order lowers it. All this is at 0 K, for perfectly ordered crystals, without zero-point energy, spin–orbit coupling, a Hubbard U or long-range dispersion forces. VASP gives the energies, forces and stresses, and our own optimiser moves the atoms and the cell, with the stress corrected for the finite cutoff. In our tests, runs on one structure settled in states up to 0.17 eV per atom apart, and volumes were up to 8% too small.", "caveats": ["Spin–orbit coupling, which is left out, may narrow this gap. In our tests on 266 insulators with bismuth, pooled over methods from PBE and r²SCAN to hybrids and G₀W₀, it took 0.45 eV off the gap in the median, and up to 1.7.", "The real crystal is cubic, with Pb and Bi mixed on one site. This is an ordered model of it."]}, "values": {"volume_Å3_per_atom": 14.74, "density_g_per_cm3": 6.61, "formation_energy_eV_per_atom": -1.921, "band_gap_eV": 3.91, "least_direct_gap_eV": 3.95, "magnetic_order": "none"}, "structure": {"cell": {"a": 10.395, "b": 14.675, "c": 8.991, "beta": 125.25}, "sites": [["Pb", "4a", 0, 0.0045, 0], ["Pb", "4a", 0.079, 0.4301, 0.8606], ["Pb", "4a", 0.1087, 0.2524, 0.208], ["Bi", "4a", 0.3302, 0.1691, 0.8557], ["P", "4a", 0.2494, 0.3701, 0.608], ["P", "4a", 0.3127, 0.0617, 0.4838], ["P", "4a", 0.4448, 0.31, 0.2265], ["O", "4a", 0.0452, 0.1266, 0.693], ["O", "4a", 0.0787, 0.3435, 0.4469], ["O", "4a", 0.1543, 0.0764, 0.3007], ["O", "4a", 0.2537, 0.4047, 0.7716], ["O", "4a", 0.2689, 0.3346, 0.1018], ["O", "4a", 0.289, 0.0718, 0.639], ["O", "4a", 0.3034, 0.4453, 0.5368], ["O", "4a", 0.3519, 0.2834, 0.6618], ["O", "4a", 0.3741, 0.0373, 0.0022], ["O", "4a", 0.4377, 0.1279, 0.5093], ["O", "4a", 0.4659, 0.2109, 0.1844], ["O", "4a", 0.5021, 0.3207, 0.4261]], "relaxed_in": "MS2", "starting_structure": "a calculated one from the Materials Project", "before_relaxation": {"space_group": "Cc", "cell": {"a": 10.587, "b": 14.959, "c": 9.133, "beta": 125.32}, "sites": [["Pb", "4a", 0, 0.0028, 0], ["Pb", "4a", 0.0849, 0.427, 0.8633], ["Pb", "4a", 0.1113, 0.2498, 0.2033], ["Bi", "4a", 0.339, 0.1659, 0.8565], ["P", "4a", 0.2539, 0.3718, 0.611], ["P", "4a", 0.3186, 0.0629, 0.4808], ["P", "4a", 0.4476, 0.31, 0.2259], ["O", "4a", 0.0512, 0.1249, 0.7032], ["O", "4a", 0.0855, 0.3457, 0.4472], ["O", "4a", 0.168, 0.0782, 0.293], ["O", "4a", 0.2547, 0.4061, 0.771], ["O", "4a", 0.2728, 0.3321, 0.095], ["O", "4a", 0.2838, 0.076, 0.6251], ["O", "4a", 0.3099, 0.4476, 0.5456], ["O", "4a", 0.3568, 0.2863, 0.668], ["O", "4a", 0.3775, 0.0361, 0.0036], ["O", "4a", 0.448, 0.1262, 0.515], ["O", "4a", 0.4724, 0.2127, 0.1838], ["O", "4a", 0.4931, 0.3193, 0.42]]}}, "notes_on_the_results": {"notes": ["Relaxed Pb₃Bi(PO₄)₃: space group Cc, 38 atoms in the primitive cell, 14.74 Å³ per atom, 6.61 g/cm³", "Neighbours: Pb1, Pb2 and Pb3 have 6 O at 2.36 to 2.74 Å [more O from 3.24 Å]. Bi has 6 O at 2.22 to 2.52 Å. P1, P2 and P3 have 4 O at 1.53 to 1.56 Å. O1, O6 and O11 have 1 P at 1.55 to 1.56 Å, 1 Pb at 2.45 to 2.74 Å and 1 Bi at 2.25 to 2.51 Å. O2 and O9 have 1 P at 1.56 Å, 1 Bi at 2.22 to 2.23 Å (P–O–Bi 144 to 145°) and 1 Pb at 2.69 to 2.70 Å. O3, O4, O5, O7 and O10 have 1 P at 1.53 to 1.54 Å and 2 Pb at 2.37 to 2.67 Å. O8 has 1 P at 1.55 Å, 1 Pb at 2.51 Å and 1 Bi at 2.52 Å. O12 has 1 P at 1.54 Å and 2 Pb at 2.36 and 2.65 Å. The shortest Pb–Pb distance is 3.94 Å and Pb–Bi 3.98 Å.", "Formation energy: −1.921 eV per atom, from fcc Pb (space group Fm-3m), rhombohedral Bi (space group R-3m), black P (space group Cmce; measured enthalpies usually start from red P or else from white P, which lies higher) and O₂ molecules.", "Magnetism: no moments survive from a start with parallel spins.", "Band gap (MS2): 3.91 eV, indirect, from the zone-boundary point k = (1, 0, −0.5) to a point near k = (0.06, 0.58, 0.18). The least direct gap is 3.95 eV, at a point near k = (0.93, 0, −0.53). Spin–orbit coupling, which is left out, may narrow this gap. In our tests on 266 insulators with bismuth, pooled over methods from PBE and r²SCAN to hybrids and G₀W₀, it took 0.45 eV off the gap in the median, and up to 1.7. Here k is in the reciprocal axes of the conventional cell."]}, "run_times": {"this_calculation": ["The learned potential PET-MAD, first guess at the structure, which DFT may not use (38 atoms): 12 s on 4 vCPUs (Intel Xeon).", "VASP, MS2 single point (38 atoms, 2×2×2 k-mesh, spin-polarised, light settings): 32 min on 4 vCPUs (AMD EPYC).", "VASP, MS2 single point (38 atoms, 36 k-points): 9.4 min on 16 vCPUs (AMD EPYC).", "The learned potential PET-OMat, finite-difference Hessian to precondition DFT's relaxation (38 atoms): 15 s on 4 vCPUs (Intel Xeon).", "VASP, MS2 relaxation (38 atoms, 2×2×2 k-mesh, 3 steps): 12 min on 16 vCPUs (AMD EPYC).", "VASP, MS2 single point with band energies (38 atoms, 3×3×3 k-mesh, bands at 85 k-points): 56 min on 16 vCPUs (AMD EPYC).", "Together these used 23 vCPU-hours."]}}